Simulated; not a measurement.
{"formula": "Cu2AlTeSe2", "space_group": "Cmc2_1", "property": "band gap", "method": {"name": "HSE06, without phonons or spin–orbit coupling", "program": "dft", "known_error": "In our tests HSE06 closed several narrow gaps, of up to 0.3 eV, and an optical one of 0.75 eV. A zero can also be false where the real crystal has a lower symmetry."}, "notes": ["The calculation keeps the crystal's symmetry, so it could miss a gap that needs orbitals or charges to order, or atoms to pair."], "values": {"band_gap_eV": 0.0, "band_gap_with_spin_orbit_eV": null}, "structure": {"cell": {"a": 11.913, "b": 6.913, "c": 6.688}, "sites": [["Cu", "8b", 0.1773, 0.1577, 0], ["Al", "4a", 0, 0.3086, 0.4601], ["Te", "4a", 0, 0.3228, 0.8563], ["Se", "8b", 0.172, 0.1597, 0.356]], "relaxed_in": "r²SCAN", "starting_structure": "a calculated one from the Alexandria database"}, "ground_state": {"method": "r²SCAN", "program": "dft", "energy_above_hull_meV_per_atom": 83, "band_gap_eV": 0.0, "band_gap_with_spin_orbit_eV": 0.0, "magnetic_order": "none"}, "notes_on_the_results": {"notes": ["HSE06 with spin–orbit coupling wasn't run, since so plain a metal would have no gap with it either."]}, "run_times": {"this_property": ["HSE06 single point with band energies (12 atoms, 64 k-points, bands at 2 k-points): 89 s on 16 vCPUs (Intel Xeon).", "HSE06 single point (12 atoms, 64 k-points): 86 s on 16 vCPUs (Intel Xeon).", "Together these used 47 vCPU-minutes."]}}